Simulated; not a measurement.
{"formula": "FeCo3Pt", "space_group": "P2_1/m", "property": "magnetocrystalline anisotropy and orbital moments", "method": {"name": "r²SCAN with spin–orbit coupling, in the projected form, by second variation, summed by tetrahedra, without the spins' canting", "program": "dft", "known_error": "On 20 ferromagnetic metals in our tests, given their measured structures and orders, it had the measured easy direction for 16 and the anisotropy constant within a factor of two for 10, but another order can reverse its sign. r²SCAN has no unique form for spins that can tilt. On 60 random magnets with small cells, in the DFT code but with smearing, older PAW data and coarser k-meshes, the spin–orbit part in its multicollinear form, which we trust less, differed from the projected form's by a median of 21%, and had the other sign for 6."}, "notes": ["The anisotropy field is 2K/M, the magnetic hardness is √(K/μ₀M²), and the bound on the energy product is for a coercivity as large as that field.", "With so heavy an element, second variation can be a third off a self-consistent result.", "The anisotropy is for 0 K, and includes the dipolar energy. We haven't tested the orbital moments against measurements.", "An element's sites are numbered as they come in the structure.", "The remaining notes are on the crystal's structure and ground state.", "r²SCAN puts the magnetic metals Cr, Fe and Co too low in energy beside many of their compounds, so one that has been made can seem unstable, most of all where that element is among its competing phases.", "r²SCAN can give a metal moments that are too large, or that the real one lacks, and can choose the wrong order."], "values": {"anisotropy_constant_MJ_per_m3": 2.73, "anisotropy_energy_meV_per_magnetic_atom": 0.26, "easy_axis": "[−0.71 0 1]", "hard_axis": "[1 0 0.71]", "direction_is_clear_of_the_k_point_error": true, "anisotropy_field_T": 4.0, "magnetic_hardness_parameter": 1.08, "bound_on_the_energy_product_kJ_per_m3": 587, "spin_magnetisation_T": 1.72, "orbital_moments_μB": {"spins along [−0.71 0 1]": {"Fe": 0.066, "Co1": 0.077, "Co2": 0.075, "Co3": 0.073, "Pt": 0.097}, "spins along b": {"Fe": 0.068, "Co1": 0.072, "Co2": 0.065, "Co3": 0.082, "Pt": 0.094}}}, "structure": {"cell": {"a": 5.752, "b": 3.633, "c": 5.789, "beta": 91.13}, "sites": [["Fe", "2e", 0.179, 0.25, 0.0487], ["Co", "2e", 0.3612, 0.25, 0.4611], ["Co", "2e", 0.5467, 0.25, 0.8436], ["Co", "2e", 0.7279, 0.25, 0.2483], ["Pt", "2e", 0.9488, 0.25, 0.6641]], "relaxed_in": "r²SCAN", "starting_structure": "a calculated one from the Alexandria database"}, "ground_state": {"method": "r²SCAN", "program": "dft", "energy_above_hull_meV_per_atom": 102, "magnetic_order": "ferromagnetic"}, "notes_on_the_results": {"notes": ["Spin–orbit coupling is added to the collinear state by second variation. In r²SCAN the spin moments within atomic spheres are Fe 3.09, Co1 1.98, Co2 1.95, Co3 2.02, Pt 0.37 μB. The magnetic atoms are taken to be those of Fe, Co1, Co2 and Co3.", "The easiest direction is [−0.71 0 1]. Spins along b cost 0.258 meV per magnetic atom more, and along [1 0 0.71], the hardest, 0.287. The barrier between the first two is K = 2.73 MJ/m³, to within about 0.09 from the k-points and how they are summed.", "In meV per magnetic atom, the energy along b less that along [−0.71 0 1] is made of +0.260 from spin–orbit coupling in second variation with smearing, +0.003 from removing the smearing and −0.005 from the dipolar fields between the atoms (without a sample's shape). Half the change in each element's spin–orbit energy is Fe −0.023, Co +0.005, Pt +0.271. That splits what two elements cause together equally between them, and would add up to the first part if second order were exact.", "Orbital moments are means over a site's atoms, projected on orthogonalised (Löwdin) atomic orbitals, in second variation, and positive where parallel to the atom's spin.", "The dipolar part is summed over the spin density of the run without spin–orbit coupling. It leaves out each atom's field on itself, taking an atom to be all the points that lie nearest to it.", "In its projected form, r²SCAN sees the spin density only along the direction that is being tested, so a tilt of the spins away from that direction has no exchange field. Symmetry lets the spins cant when they lie along some of these directions. The projected form leaves out the energy of that canting, which can exceed the whole anisotropy, and reverse its sign.", "The finest k-mesh has 9,450 points. The directions' energies are summed on it by tetrahedra, which have no smearing but converge more slowly with the k-mesh. The density, the spin and orbital moments and the elements' shares have a Gaussian smearing of 0.1 eV. The PAW data and the cutoff, of 627 eV, are the defaults of the DFT code."]}, "run_times": {"this_property": ["r²SCAN single point (10 atoms, 350 k-points, spin-polarised): 1.9 min on 8 vCPUs (Intel Xeon).", "NumPy and SciPy, dipolar sum over the spin density: 8 s on 8 vCPUs (Intel Xeon).", "r²SCAN single point with force-theorem magnetic anisotropy, continued from the converged state, 2 runs (10 atoms, 350 k-points, spin-polarised): 14 min (2,800-point k-mesh for the non-self-consistent bands) and 33 min (9,450-point k-mesh for the non-self-consistent bands) on 8 vCPUs (Intel Xeon).", "Together these used 6.6 vCPU-hours."]}}